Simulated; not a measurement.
{"formula": "Pd2PtAu", "space_group": "P4/mmm", "property": "electron–phonon coupling and superconductivity", "method": {"name": "An attempt at harmonic phonons and their coupling to the electrons by linear response in r²SCAN, without spin–orbit coupling, and then at the isotropic Eliashberg equations, with an assumed μ* of 0.13, the conventional value (arXiv:cond-mat/9604124), which we take at the phonons' root mean square energy", "program": "dft", "known_error": "In our tests on 39 superconductors it gave 0.3 to 5.5 times the measured transition temperature, and typically 1.3 times, on 20 its λ was typically 1.5 times the value inferred from experiment, and a few metals that hardly superconduct, or don't, got transitions of up to 12 K."}, "notes": ["With an eighth of the points on the mesh for the Fermi surface, λ comes out within 1%, and the transition within 0.1 K. The full mesh's density of states is within 3% of the converged one. The phonons' own mesh wasn't refined. At q = (0, 0, 0.5), q = (0.5, 0, 0), q = (0.5, 0, 0.5) and q = (0.5, 0.5, 0) in the reciprocal axes of the cell that is given, where a distortion would double the primitive cell, the phonons are merely interpolated, so an instability there could be missed.", "The remaining notes are on the crystal's structure and ground state.", "The magnetic orders were compared without spin–orbit coupling, which is strong on Pt, and can change which is lowest."], "caution": "Some of these results are doubtful; see the notes after them.", "values": {"electron_phonon_coupling_lambda": null, "superconducting_temperature_K": null}, "structure": {"cell": {"a": 2.805, "c": 7.949}, "sites": [["Pd", "2g", 0, 0, 0.2425], ["Pt", "1c", 0.5, 0.5, 0], ["Au", "1d", 0.5, 0.5, 0.5]], "relaxed_in": "r²SCAN", "starting_structure": "a calculated one from the Alexandria database"}, "ground_state": {"method": "r²SCAN", "program": "dft", "energy_above_hull_meV_per_atom": 24, "magnetic_order": "ferromagnetic", "kind_of_order_is_decided_in_this_method": false}, "notes_on_the_results": {"notes": ["No value is given. The ground state has moments, which a run in PBEsol didn't keep, and this calculation is of the crystal without them.", "The run's numbers follow all the same. They may be far off.", "The DFT code relaxed the crystal again in r²SCAN, where its volume is 0.2% smaller. Linear response gave its harmonic phonons and their coupling to the electrons, on a mesh that stands for a supercell 12 Å wide. The electrons' smearing of 0.4 eV, with which the phonons were calculated, can hide a weak charge-density wave. For the sums over the Fermi surface, the phonons and their coupling were interpolated onto a much denser mesh.", "Coupling: λ = 0.44, with 1.74 states per eV per atom at r²SCAN's Fermi level. The density of states is averaged over much less than 0.1 eV, and a mean over that range differs from it. The phonons that couple have a logarithmic mean of 11.3 meV and a root mean square of 13.7 meV, so λ⟨ω²⟩ = 81 meV². That product goes inversely as the mass of the atoms that move, so it weighs light atoms most, and compares the strength of scattering only between crystals of like masses. The highest phonon is 25.2 meV.", "Phonons under 12.1 meV give half of λ. By wavevector, the 42% of the zone that couples most strongly gives half. The three lowest of the 12 branches give 46%. By the atoms that move, Pd gives 0.19, Pt gives 0.13 and Au gives 0.11.", "Transition: the isotropic Eliashberg equations give 0.37 K with an assumed repulsion of μ* = 0.13 at the phonons' root mean square energy, 0.77 K with 0.10 and 0.15 K with 0.16. McMillan's formula gives 0.44 K, and Allen and Dynes's 0.45 K.", "The anisotropic equations, which let the gap vary over the Fermi surface as it can in a clean crystal, and follow the density of states away from the Fermi level, give 0.55 K. At a quarter of that temperature, the middle 90% of the states at the Fermi level have gaps of 0.050 to 0.105 meV, a spread of 72% of their mean. With a transition under 1 K, that spread is unsure, and isn't among the values.", "The coupling makes the electrons 1 + λ = 1.44 times as heavy, and with that their heat capacity over the temperature is γ = 23.51 mJ/(mol K²) per formula unit. The bands alone give a plasma energy of E = 6.0 eV and a Fermi speed of v = 0.35 × 10⁶ m/s, in the mean over directions. Without defects, the London penetration depth is then ħc√(1 + λ)/E = 40 nm. Mitrović's fit gives a superconducting gap of Δ = 0.0569 meV for the isotropic transition, and so a coherence length of ħv/(πΔ(1 + λ)) = 898 nm.", "The Fermi level lies on a narrow peak, where the density of states is 27% above its mean over about 0.2 eV either way. The smeared phonons don't feel that peak, and scattering would wash it out, so λ may be too high. Spin fluctuations are left out, and if they are strong here they would lower the transition, or remove it. Spin–orbit coupling is left out, which may matter with Pt and Au.", "The remaining notes are on the crystal's structure and ground state.", "The magnetic order is undecided, since the lowest states are too close to rank with confidence. DFT often gives a metal weak moments that the real one lacks, so this one's may not be real.", "Spin–orbit coupling takes the ground state's density of states at the Fermi level from 0.97 to 1.31 per eV per atom. So large a change may come from a sharp peak, and is then unreliable.", "Spin–orbit coupling takes the ground state's largest spin moment from 0.32 to 0.09 μB."]}, "run_times": {"this_property": ["r²SCAN single point (4 atoms, 128 k-points): 4 s on 4 vCPUs (Intel Xeon).", "r²SCAN relaxation (4 atoms, 588 k-points, 6 steps): 12 s on 4 vCPUs (Intel Xeon).", "r²SCAN relaxation (4 atoms, 3,380 k-points, 5 steps): 14 s on 16 vCPUs (Intel Xeon).", "r²SCAN DFPT electron–phonon coupling with its ground state, Boltzmann resistivity and Eliashberg equations (4 atoms, 486 k-points, 18-point q-mesh, 18,000-point fine k- and q-mesh): 1.8 h on 16 vCPUs (Intel Xeon).", "Together these used 29 vCPU-hours."]}}